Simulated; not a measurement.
{"material": "amorphous Al₀.₉Ti₀.₁O₁.₅₅ on monolayer WS₂", "family": "amorphous insulators on monolayer channels", "design": {"channel": "WS2", "host": "Al", "guest": "Ti", "share": 0.1, "nitrogen": 0}, "what": "one periodic stack of amorphous Al₀.₉Ti₀.₁O₁.₅₅ and monolayer WS₂, with two interfaces", "formula": "Al46Ti5W12H8O83S24", "method": "A stack is periodic, with one perfect trigonal prismatic sheet of 12 formula units between the two faces of a film of the insulator. The film was melted and quenched alone by the learned potential PET-MAD, with every mass set to 25 u, and four hydrogens on each face, which extra anions balance (two H₂O in an oxide). Restraints kept it within 21 Å, the anions apart, and each hydrogen on an anion near its face. That potential, with D3's dispersion, laid the sheet on the film and set the stack's height. Then r²SCAN+rVV10 relaxed its atoms for up to about eight steps at Γ, and r²SCAN at one other k-point lined up the sheet and the film's middle by the potentials at their atoms. The insulator's edges are medians over 6 cells of the glass alone, which PET-MAD quenched and r²SCAN relaxed. They are from PBE0 with 1/ε∞ of exact exchange, in one snapshot of PET-MAD's zero-point and 300 K vibrations. The sheet is cut from the 2H crystal, as r²SCAN+rVV10 relaxes that. Its edges are the free sheet's in HSE06, each moved as spin–orbit coupling moves r²SCAN's. The code is our DFT code, but for the crystal, the spin–orbit shifts and the glass's ε∞, which are VASP's.", "check_against_measurements": {"summary": "This method failed its check, against 20 barriers for holes by photoemission on MoS₂ and WS₂ of one or more layers. A change of insulator was 1.31 eV off (root mean square), where 0.5 was allowed and predicting no change gives 1.28. The values were 1.0 eV off, and the worst, one each of TiO₂ and ZnO, 2.5 eV. Three changes of channel on silica were 0.95 eV off, against 0.57. Six conduction edges by internal photoemission were from 0.4 eV too low to 1.4 eV too high. These figures are from before hydrogen was tethered to the anions in the melt. The channel's gap, which the barrier for electrons subtracts, is unchecked, as are the density, the permittivity and the bonds.", "properties": {}}, "caveats": ["The barriers rest on the dipoles of the film's faces, which the potential and the assumed amount of hydrogen set, and the standard errors leave that out. The potential feels no long-range field, and nothing keeps a film unpolarised. So a stack's barriers are for the film's middle, between faces whose own can differ by 2 eV. An insulator that is grown on a sheet may meet it quite differently, and its screening of the sheet's gap isn't included.", "A stack has a gap if r²SCAN gives it over 0.3 eV at its one k-point. The others are averaged in, and the mean is unsound if they are the majority.", "By our own rule, a cell is partly crystallised if its cations' strongest Bragg peak is over half a perfect crystal's. Glassy ones have 0.15 to 0.4 of it, and some lie between.", "The hybrid's gaps of these glasses can miss those of real films by about 2 eV either way. Silica's is 9.9 eV against a measured 8.9 (Afanas'ev and Stesmans, 2000).", "The quick quench leaves defects in some films, such as molecules of water, or silicon with under four anions."], "against_photoemission": "This very pair wasn't compared. In the check's Al₂O₃ on monolayer WS₂, the barrier for holes is 0.32 eV above one group's measured value. This design may miss by another amount.", "this_stack": {"electron_barrier_ev": 1.501, "hole_barrier_ev": 3.382, "r2scan_gap_at_one_k_point_ev": 2.064}, "mean_of_all_stacks": {"electron_barrier_ev": 1.7, "hole_barrier_ev": 3.183, "percent_with_a_gap": 100.0}, "partly_crystallised": false, "strongest_bragg_peak_of_the_cations": 0.194, "closest_pair_across_without_hydrogen": {"atoms": "S–O", "angstrom": 2.92}, "hydrogens_on_no_anion": 0, "oxygens_with_two_or_more_hydrogens": 0, "quench_ps": 14.7, "structure_from_learned_potential": {"lattice_angstrom": [[10.97, 0.0, 0.0], [-5.485, 9.5, 0.0], [0.0, 0.0, 25.265]], "sites_fractional": [["W", 0.1707, 0.6742, 0.0667], ["S", 0.8381, 0.3414, 0.0042], ["S", 0.8372, 0.3402, 0.1279], ["W", 0.3371, 0.0078, 0.0661], ["S", 0.0046, 0.6741, 0.0045], ["S", 0.0041, 0.6751, 0.1283], ["W", 0.1705, 0.174, 0.0659], ["S", 0.8375, 0.8404, 0.004], ["S", 0.8377, 0.8424, 0.1267], ["W", 0.3373, 0.5079, 0.0666], ["S", 0.0045, 0.1751, 0.0039], ["S", 0.0032, 0.1743, 0.1271], ["W", 0.5044, 0.8415, 0.0662], ["S", 0.1718, 0.5088, 0.0045], ["S", 0.1706, 0.5074, 0.1284], ["W", 0.5043, 0.3408, 0.0658], ["S", 0.1705, 0.0074, 0.004], ["S", 0.1699, 0.0076, 0.1276], ["W", 0.6712, 0.6739, 0.0662], ["S", 0.3374, 0.3416, 0.0044], ["S", 0.3377, 0.3409, 0.1275], ["W", 0.8374, 0.008, 0.0655], ["S", 0.5049, 0.6738, 0.0054], ["S", 0.5047, 0.6753, 0.1281], ["W", 0.6707, 0.1745, 0.0657], ["S", 0.337, 0.8405, 0.0048], ["S", 0.338, 0.842, 0.1282], ["W", 0.8378, 0.5075, 0.0663], ["S", 0.5038, 0.1739, 0.0039], ["S", 0.5043, 0.1748, 0.1276], ["W", 0.0044, 0.8409, 0.066], ["S", 0.6714, 0.5079, 0.0043], ["S", 0.6704, 0.507, 0.1278], ["W", 0.0045, 0.3417, 0.0661], ["S", 0.6704, 0.007, 0.004], ["S", 0.6715, 0.0093, 0.1274], ["O", 0.3205, 0.523, 0.6235], ["Al", 0.1208, 0.1496, 0.2464], ["O", 0.6573, 0.4696, 0.5325], ["O", 0.3396, 0.0619, 0.3308], ["O", 0.3696, 0.6298, 0.2653], ["Al", 0.3985, 0.1678, 0.3951], ["Al", 0.7112, 0.1371, 0.591], ["Ti", 0.4231, 0.4848, 0.378], ["O", 0.5251, 0.6844, 0.3563], ["O", 0.9139, 0.2363, 0.5816], ["O", 0.2637, 0.4166, 0.3284], ["Al", 0.9115, 0.9557, 0.7131], ["O", 0.1044, 0.7787, 0.455], ["O", 0.4389, 0.23, 0.4719], ["O", 0.5103, 0.527, 0.6946], ["Al", 0.2708, 0.8816, 0.3182], ["O", 0.9237, 0.9885, 0.5887], ["O", 0.2591, 0.8827, 0.7271], ["Al", 0.991, 0.1557, 0.6184], ["O", 0.8777, 0.4662, 0.3629], ["O", 0.4043, 0.7038, 0.5411], ["O", 0.1676, 0.2261, 0.5974], ["O", 0.8399, 0.8493, 0.3166], ["Al", 0.7832, 0.4056, 0.5038], ["O", 0.8613, 0.5776, 0.262], ["O", 0.6552, 0.9667, 0.5539], ["O", 0.4151, 0.2775, 0.5867], ["O", 0.9066, 0.584, 0.5193], ["Al", 0.987, 0.5914, 0.3139], ["O", 0.6993, 0.7012, 0.2315], ["O", 0.3978, 0.9729, 0.5363], ["Al", 0.2094, 0.9896, 0.6968], ["Al", 0.2526, 0.5993, 0.5787], ["Al", 0.5115, 0.4078, 0.4871], ["Al", 0.2915, 0.8157, 0.4312], ["O", 0.2992, 0.1718, 0.2386], ["O", 0.0648, 0.6385, 0.6802], ["Al", 0.6603, 0.9335, 0.7027], ["Ti", 0.5052, 0.8614, 0.861], ["O", 0.1431, 0.6727, 0.5735], ["O", 0.1033, 0.1031, 0.3153], ["O", 0.546, 0.0275, 0.889], ["O", 0.8251, 0.2868, 0.7086], ["Al", 0.0731, 0.7378, 0.6217], ["Al", 0.5733, 0.9933, 0.2735], ["O", 0.3297, 0.5142, 0.4257], ["Al", 0.4011, 0.6005, 0.6858], ["O", 0.655, 0.8626, 0.8323], ["O", 0.9356, 0.3773, 0.4783], ["O", 0.9722, 0.9965, 0.2246], ["Al", 0.1608, 0.249, 0.3586], ["O", 0.2985, 0.1661, 0.6785], ["O", 0.0958, 0.544, 0.284], ["Al", 0.408, 0.8735, 0.7404], ["O", 0.838, 0.6485, 0.7194], ["O", 0.0653, 0.6248, 0.779], ["Al", 0.5986, 0.3198, 0.5922], ["O", 0.2504, 0.5463, 0.7252], ["Al", 0.6289, 0.9616, 0.4062], ["O", 0.7539, 0.8326, 0.6802], ["O", 0.9801, 0.1268, 0.4912], ["O", 0.1423, 0.7256, 0.882], ["Al", 0.6852, 0.5519, 0.2665], ["O", 0.8123, 0.0187, 0.7517], ["O", 0.3703, 0.8061, 0.8055], ["O", 0.0433, 0.3483, 0.7619], ["O", 0.8995, 0.6969, 0.6121], ["Al", 0.0191, 0.725, 0.7349], ["O", 0.1881, 0.0466, 0.5337], ["Al", 0.3227, 0.5629, 0.4893], ["O", 0.9016, 0.822, 0.5068], ["O", 0.55, 0.2806, 0.7366], ["Al", 0.0012, 0.2921, 0.5181], ["Al", 0.3364, 0.0584, 0.4963], ["Al", 0.7353, 0.8881, 0.5992], ["O", 0.3858, 0.8657, 0.2723], ["Ti", 0.4827, 0.2227, 0.2855], ["O", 0.0401, 0.9084, 0.7283], ["Al", 0.8501, 0.3236, 0.4119], ["Al", 0.802, 0.661, 0.5497], ["Al", 0.2522, 0.1143, 0.6019], ["O", 0.5558, 0.2909, 0.3558], ["O", 0.7237, 0.371, 0.4391], ["O", 0.1377, 0.3139, 0.2354], ["Al", 0.4891, 0.8856, 0.5216], ["O", 0.5618, 0.4897, 0.4253], ["Al", 0.9593, 0.8018, 0.4426], ["O", 0.1725, 0.4424, 0.5367], ["Al", 0.197, 0.4653, 0.2731], ["O", 0.8198, 0.6768, 0.4058], ["O", 0.4805, 0.784, 0.6992], ["Al", 0.7157, 0.7402, 0.3679], ["O", 0.4028, 0.4622, 0.5185], ["O", 0.7336, 0.0282, 0.643], ["Al", 0.323, 0.3854, 0.5788], ["O", 0.2332, 0.5263, 0.8359], ["O", 0.6619, 0.5642, 0.3335], ["O", 0.7651, 0.1355, 0.4193], ["O", 0.5733, 0.0288, 0.73], ["O", 0.0794, 0.7991, 0.3225], ["O", 0.6787, 0.9388, 0.2445], ["O", 0.6875, 0.7098, 0.5878], ["O", 0.2936, 0.7684, 0.3644], ["Al", 0.8062, 0.8928, 0.2512], ["Al", 0.907, 0.0706, 0.4222], ["Al", 0.0185, 0.9264, 0.3376], ["O", 0.0122, 0.9635, 0.4076], ["O", 0.3294, 0.9985, 0.4301], ["Al", 0.0691, 0.5118, 0.7276], ["Al", 0.1957, 0.6636, 0.8304], ["Al", 0.0072, 1.0, 0.5269], ["O", 0.5989, 0.1799, 0.6348], ["O", 0.5537, 0.3876, 0.2489], ["O", 0.5847, 0.1532, 0.2602], ["O", 0.7486, 0.8966, 0.411], ["Al", 0.0817, 0.6488, 0.5018], ["O", 0.0002, 0.136, 0.6869], ["Ti", 0.734, 0.6294, 0.6617], ["Al", 0.9111, 0.2005, 0.7305], ["Al", 0.224, 0.4288, 0.7817], ["O", 0.0138, 0.2328, 0.3901], ["Al", 0.6402, 0.2057, 0.7033], ["O", 0.317, 0.3413, 0.7684], ["O", 0.2257, 0.652, 0.4705], ["O", 0.4844, 0.8763, 0.4508], ["O", 0.1729, 0.9306, 0.63], ["O", 0.6991, 0.2665, 0.5495], ["O", 0.5691, 0.9412, 0.3413], ["Ti", 0.4295, 0.3341, 0.718], ["O", 0.4129, 0.7117, 0.903], ["Al", 0.7032, 0.473, 0.3867], ["Al", 0.4275, 0.7573, 0.3244], ["O", 0.3114, 0.2677, 0.3898], ["O", 0.6679, 0.4533, 0.6406], ["H", 0.3468, 0.2442, 0.212], ["H", 0.3595, 0.6918, 0.2405], ["H", 0.8979, 0.5749, 0.2275], ["H", 0.6146, 0.6859, 0.2138], ["H", 0.518, 0.0667, 0.9175], ["H", 0.3549, 0.6194, 0.8851], ["H", 0.19, 0.7459, 0.9154], ["H", 0.7288, 0.937, 0.8109]]}, "structure_after_r2scan": {"lattice_angstrom": [[10.97, 0.0, 0.0], [-5.485, 9.5, 0.0], [0.0, 0.0, 25.265]], "sites_fractional": [["W", 0.1777, 0.6708, 0.0648], ["S", 0.8446, 0.3378, 0.0021], ["S", 0.8442, 0.3368, 0.1266], ["W", 0.3438, 0.0044, 0.0647], ["S", 0.0106, 0.6705, 0.0028], ["S", 0.0105, 0.6707, 0.1269], ["W", 0.1771, 0.1705, 0.0644], ["S", 0.8444, 0.837, 0.0019], ["S", 0.8441, 0.8382, 0.1256], ["W", 0.3438, 0.5042, 0.0647], ["S", 0.0115, 0.1715, 0.0019], ["S", 0.0097, 0.1707, 0.1259], ["W", 0.5112, 0.8379, 0.0644], ["S", 0.1781, 0.505, 0.0023], ["S", 0.1772, 0.5041, 0.127], ["W", 0.5112, 0.3376, 0.0643], ["S", 0.1773, 0.004, 0.0023], ["S", 0.1767, 0.0037, 0.1267], ["W", 0.6782, 0.6705, 0.0644], ["S", 0.344, 0.3378, 0.0024], ["S", 0.3445, 0.3377, 0.1262], ["W", 0.8443, 0.0044, 0.0638], ["S", 0.5118, 0.6702, 0.0032], ["S", 0.5112, 0.6713, 0.1266], ["W", 0.6777, 0.1709, 0.064], ["S", 0.3439, 0.8382, 0.0028], ["S", 0.3447, 0.8379, 0.1269], ["W", 0.8442, 0.5036, 0.0645], ["S", 0.5102, 0.1703, 0.0022], ["S", 0.5114, 0.1712, 0.1265], ["W", 0.0109, 0.8377, 0.0645], ["S", 0.678, 0.504, 0.0022], ["S", 0.6778, 0.5038, 0.1266], ["W", 0.0113, 0.3379, 0.0643], ["S", 0.6772, 0.0035, 0.0018], ["S", 0.6782, 0.0053, 0.1259], ["O", 0.3213, 0.5245, 0.6235], ["Al", 0.118, 0.1502, 0.2467], ["O", 0.6561, 0.4736, 0.533], ["O", 0.3384, 0.0643, 0.3312], ["O", 0.367, 0.6319, 0.266], ["Al", 0.3973, 0.1698, 0.3953], ["Al", 0.7082, 0.1381, 0.5915], ["Ti", 0.4205, 0.4873, 0.3782], ["O", 0.522, 0.6865, 0.3572], ["O", 0.911, 0.2354, 0.5831], ["O", 0.2616, 0.4185, 0.3292], ["Al", 0.9078, 0.9542, 0.7164], ["O", 0.1024, 0.7818, 0.4554], ["O", 0.4363, 0.2328, 0.4725], ["O", 0.5073, 0.5233, 0.6959], ["Al", 0.2683, 0.8843, 0.3177], ["O", 0.9216, 0.9898, 0.5883], ["O", 0.2508, 0.8786, 0.7285], ["Al", 0.9905, 0.1553, 0.6191], ["O", 0.8747, 0.4679, 0.3639], ["O", 0.4035, 0.7065, 0.5412], ["O", 0.1673, 0.2274, 0.5986], ["O", 0.8369, 0.8513, 0.3176], ["Al", 0.7823, 0.4094, 0.5048], ["O", 0.8584, 0.5789, 0.2635], ["O", 0.6554, 0.9734, 0.5501], ["O", 0.415, 0.2793, 0.5876], ["O", 0.9068, 0.5872, 0.5206], ["Al", 0.9848, 0.593, 0.3149], ["O", 0.6964, 0.7027, 0.2324], ["O", 0.3959, 0.9751, 0.5368], ["Al", 0.2074, 0.9925, 0.6982], ["Al", 0.2524, 0.6014, 0.5793], ["Al", 0.5098, 0.4105, 0.4876], ["Al", 0.2882, 0.8173, 0.4309], ["O", 0.2964, 0.1731, 0.2392], ["O", 0.0694, 0.6386, 0.6802], ["Al", 0.656, 0.9268, 0.7029], ["Ti", 0.5056, 0.8596, 0.8597], ["O", 0.1447, 0.6771, 0.5738], ["O", 0.1016, 0.1045, 0.3157], ["O", 0.5506, 0.0315, 0.8824], ["O", 0.8193, 0.2814, 0.7078], ["Al", 0.0731, 0.7385, 0.6226], ["Al", 0.5723, 0.9968, 0.2737], ["O", 0.3257, 0.5143, 0.4262], ["Al", 0.4001, 0.5979, 0.6863], ["O", 0.6489, 0.8526, 0.8288], ["O", 0.9305, 0.3768, 0.4791], ["O", 0.9706, 0.9957, 0.2256], ["Al", 0.1592, 0.2501, 0.3589], ["O", 0.2987, 0.1676, 0.6788], ["O", 0.0933, 0.5454, 0.285], ["Al", 0.4029, 0.8699, 0.7403], ["O", 0.8487, 0.6492, 0.7194], ["O", 0.0695, 0.6241, 0.7795], ["Al", 0.5983, 0.3226, 0.5938], ["O", 0.2495, 0.5411, 0.7256], ["Al", 0.6263, 0.9646, 0.4062], ["O", 0.75, 0.8245, 0.6871], ["O", 0.978, 0.1291, 0.4919], ["O", 0.1429, 0.7279, 0.8814], ["Al", 0.6824, 0.5538, 0.2672], ["O", 0.8086, 0.0198, 0.753], ["O", 0.3684, 0.8018, 0.8051], ["O", 0.0401, 0.3471, 0.7619], ["O", 0.9002, 0.7002, 0.6129], ["Al", 0.0316, 0.7312, 0.7363], ["O", 0.187, 0.0483, 0.5347], ["Al", 0.3183, 0.5631, 0.4896], ["O", 0.9002, 0.8246, 0.5071], ["O", 0.5476, 0.2782, 0.7377], ["Al", 0.9976, 0.2935, 0.5191], ["Al", 0.3353, 0.0612, 0.4966], ["Al", 0.7314, 0.8923, 0.5932], ["O", 0.3846, 0.8694, 0.2723], ["Ti", 0.4806, 0.2248, 0.2861], ["O", 0.0403, 0.9121, 0.7306], ["Al", 0.8451, 0.3263, 0.4127], ["Al", 0.8007, 0.6639, 0.5505], ["Al", 0.2525, 0.1157, 0.6029], ["O", 0.5546, 0.2934, 0.3567], ["O", 0.7207, 0.3749, 0.4403], ["O", 0.1354, 0.3148, 0.2369], ["Al", 0.4858, 0.8879, 0.5206], ["O", 0.5591, 0.493, 0.4259], ["Al", 0.9568, 0.8036, 0.4427], ["O", 0.1682, 0.445, 0.5375], ["Al", 0.1946, 0.4673, 0.2737], ["O", 0.8164, 0.6784, 0.4069], ["O", 0.4749, 0.7802, 0.6994], ["Al", 0.7128, 0.7423, 0.3687], ["O", 0.3992, 0.4627, 0.5192], ["O", 0.7218, 0.0151, 0.6415], ["Al", 0.324, 0.3862, 0.5801], ["O", 0.2305, 0.5206, 0.8365], ["O", 0.6592, 0.5669, 0.3342], ["O", 0.762, 0.1383, 0.4195], ["O", 0.5673, 0.0242, 0.7293], ["O", 0.0766, 0.801, 0.3231], ["O", 0.678, 0.9419, 0.2453], ["O", 0.6882, 0.7155, 0.5878], ["O", 0.2908, 0.771, 0.3641], ["Al", 0.8039, 0.894, 0.2518], ["Al", 0.9044, 0.0724, 0.4226], ["Al", 0.0156, 0.9283, 0.3377], ["O", 0.009, 0.965, 0.4081], ["O", 0.3283, 0.0011, 0.4305], ["Al", 0.0716, 0.5125, 0.7281], ["Al", 0.197, 0.66, 0.832], ["Al", 0.0069, 0.0026, 0.5269], ["O", 0.5958, 0.1793, 0.6353], ["O", 0.5496, 0.3902, 0.2499], ["O", 0.5853, 0.158, 0.2613], ["O", 0.7452, 0.8989, 0.4119], ["Al", 0.0818, 0.654, 0.5026], ["O", 0.9937, 0.1323, 0.6874], ["Ti", 0.7412, 0.6343, 0.664], ["Al", 0.9067, 0.1993, 0.7313], ["Al", 0.2206, 0.4232, 0.7823], ["O", 0.0127, 0.2333, 0.3906], ["Al", 0.6353, 0.202, 0.7039], ["O", 0.3134, 0.335, 0.7696], ["O", 0.2232, 0.6541, 0.4705], ["O", 0.4808, 0.8772, 0.4503], ["O", 0.1714, 0.9317, 0.6313], ["O", 0.6994, 0.2713, 0.5509], ["O", 0.5672, 0.9433, 0.3414], ["Ti", 0.4286, 0.3336, 0.7193], ["O", 0.4089, 0.7118, 0.9021], ["Al", 0.7003, 0.4755, 0.3872], ["Al", 0.4254, 0.7599, 0.3244], ["O", 0.3106, 0.2699, 0.3897], ["O", 0.6691, 0.4572, 0.6414], ["H", 0.3458, 0.2479, 0.2136], ["H", 0.3582, 0.6929, 0.2403], ["H", 0.8935, 0.5717, 0.2292], ["H", 0.6126, 0.6871, 0.2137], ["H", 0.5312, 0.0763, 0.9115], ["H", 0.3574, 0.6155, 0.8874], ["H", 0.1878, 0.7486, 0.9153], ["H", 0.7265, 0.9313, 0.8101]]}, "definitions": "The barrier for holes is the channel's valence edge less the insulator's, and that for electrons is the insulator's conduction edge less the channel's. By our own rule, the glass's valence edge passes over one filled level for every 20 anions, which in oxides usually puts it 0.2 to 0.7 eV under the highest, and with nitrogen can put it further. Its conduction edge passes over up to as many empty levels that are spread over fewer than ten atoms.", "run_times": ["r²SCAN and HSE06 on the channel in our DFT code, 2 runs (3 to 12 atoms): 22 to 28 s each on 16 vCPUs (AMD EPYC, Intel Xeon).", "melt, quench and vibrations of the glass with PET-MAD, 6 runs (125 atoms): 1,057 to 2,979 s each on 4 vCPUs (AMD EPYC, Intel Xeon).", "r²SCAN relaxation of the glass in our DFT code, 6 runs (125 atoms): 115 to 722 s each on 16 vCPUs (AMD EPYC, Intel Xeon).", "levels of the glass in our DFT code, once with HSE06 and twice with dielectric-dependent PBE0, 6 runs (125 atoms): 191 to 329 s each on 16 vCPUs (AMD EPYC).", "melt and quench of the film with PET-MAD, 16 runs (142 atoms): 2,288 to 2,883 s each on 4 vCPUs (AMD EPYC).", "relaxation of the sheet on the film with PET-MAD and D3, 16 runs (178 atoms): 428 to 734 s each on 4 vCPUs (AMD EPYC).", "r²SCAN+rVV10 relaxation of the stack in our DFT code, 16 runs (178 atoms): 55 to 167 s each on 16 vCPUs (AMD EPYC, Intel Xeon)."]}